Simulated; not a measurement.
{"series": "The residual resistivity of W (bcc) with Ag on sites of W", "what_changes": "their number", "about": "These values are gathered from the members' own records, and the series may have further members that aren't given here. A pair of members is compared in the methods that have both. The methods disagree on it if two put it in opposite orders, each by more than any stated margin, and it's otherwise too close to tell if one is within that margin. Signs are counted likewise. A percentage is null where the mean size is within the margin. Agreement between methods doesn't show that they're right.", "quantities": [{"quantity": "the residual resistivity, in µΩ·cm", "methods_and_checks": ["The Kubo–Greenwood formula on plane-wave DFT in VASP, with our own extrapolation from an added scattering rate η to none, in three random supercells of about 200 sites, with their atoms at rest after relaxations by a learned potential and then PBEsol. The cells' scatter leaves a value unsure by several per cent or more, in all the methods alike, so close members' order is unsure. We didn't calculate whether a crystal would hold so much disorder. We compared about 680 of our results with about 3 defects for each 100 sites, in PBEsol, with the dilute limit by another method and program, which they needn't match exactly. In hosts with ample carriers, about 530 defects with no spin gave a median of 0.99 times that limit, with four fifths between 0.78 and 1.22 times, and all between 0.3 and 2.5. Another 70 weak scatterers, whose limit is under 5 µΩ·cm, gave 0.8 to 2.3 times, and 34 that were run with spin 0.2 to 1.9. In semimetals and other hosts with few carriers, 46 gave 0.1 to 3.3 times. That leaves out the cases that we call unresolved and ten whose guests lay in another place, and no larger amount was compared. The functionals share these errors, so their spread is no bound on them. This method narrowly passed its lab check on crystals. r²SCAN (or PBEsol, for three with moments) was off by a factor of 1.32 on average, where our limit for passing is 1.35, against the measured residual resistivities of 21 crystals with 2 to 26% of vacancies or solutes. It gave 0.6 to 1.3 times the measured value, but 3.5 times for one nitride whose perfect crystal is unstable. It put in the right order all ten pairs that differ only in amount, and whose measured values differ by over 20%. None had interstitials or exchanged atoms, and none was of NiAl, TiN, Ru, Mo, Rh or Ir."], "members": [{"member": "3.0 for each 100 of all its sites", "note": "Spin–orbit coupling, which these values lack, raised the resistivity of a lone defect of their sort by 15% in our other runs.", "r²SCAN": 25.5, "PBEsol": 24.6, "LDA": 23.6}, {"member": "6.0 for each 100 of all its sites", "note": "Spin–orbit coupling, which these values lack, raised the resistivity of a lone defect of their sort by 15% in our other runs.", "r²SCAN": 44.5, "PBEsol": 42.3, "LDA": 40.5}, {"member": "12.0 for each 100 of all its sites", "note": "Spin–orbit coupling, which these values lack, raised the resistivity of a lone defect of their sort by 15% in our other runs.", "r²SCAN": 76.5, "PBEsol": 74.1, "LDA": 71.2}], "agreement": {"margin": 2.0, "all methods": {"on_each_member's_sign": {"agree": 3, "disagree": 0}, "on_each_pair's_order": {"agree": 3, "disagree": 0}}, "PBEsol against r²SCAN": {"on_each_member's_sign": {"agree": 3, "disagree": 0}, "on_each_pair's_order": {"agree": 3, "disagree": 0}, "mean_difference": -1.83, "mean_absolute_difference_as_percent_of_the_mean_size": 3.8, "mean_absolute_difference_in_changes_between_members_as_percent_of_their_mean_size": 2.9}, "LDA against r²SCAN": {"on_each_member's_sign": {"agree": 3, "disagree": 0}, "on_each_pair's_order": {"agree": 3, "disagree": 0}, "mean_difference": -3.73, "mean_absolute_difference_as_percent_of_the_mean_size": 7.6, "mean_absolute_difference_in_changes_between_members_as_percent_of_their_mean_size": 6.7}}}]}